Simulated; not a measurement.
{"material": "ZrO2 with Y on 12.5% of the cation sites and compensating vacancies on 3.12% of the O sites, stress-free", "series": ["Fluorite oxides with 4 Y on cation sites and 2 anion vacancies, in a cell of 32 formula units, stress-free: the host changes", "ZrO2 with 4 X on cation sites and 2 anion vacancies, in a cell of 32 formula units, stress-free: the element X changes", "ZrO2 with 2n Y on cation sites and n anion vacancies, in a cell of 32 formula units, stress-free: the number n changes", "ZrO2 with 4 Y on cation sites and 2 anion vacancies, in a cell of 32 formula units, stress-free: the dopants' arrangement changes"], "method": "Plane-wave PAW DFT in our DFT code, with static nuclei, in a neutral periodic cell of 32 formula units, Zr28Y4O62. Structures were searched with the learned potential PET-MAD, which also proposed the steps, and relaxed on r²SCAN+rVV10's forces at the k-point (¼, ¼, ¼). Values in r²SCAN, PBEsol and LDA are each relaxed again in that functional, on its own lattice, and HSE06's are single points on the r²SCAN+rVV10 structures. Energies, gaps and charges are taken on four k-points that include Γ, after a search for lower electronic states, which also tries spin in the main method, and in the others if the gap is narrow. A gap is between the last filled and the first empty level there, a defect's included. The smooth cutoff is centred at 570 eV, or 510 eV in HSE06. The cell's edges are free and its angles held, but for the monoclinic phase's own. The polar phase's long axis is a, its polar and spacer layers alternate along b, and its polar axis is c. Space groups are those of the pure oxides. Each phase was tested for a plateau by relaxing its atoms further, towards 0.001 eV/Å, and then its cell if they moved, and any fall of over 0.5 meV per formula unit was kept. The cations are in one fixed quasi-random arrangement. Coordinations are Hoppe's effective ones, with their weighted bond lengths. PET-MAD tried each compensating vacancy or guest anion on each site in turn, separately in each stress-free phase. With several such vacancies that reaches only a few of their arrangements, so a phase's lowest one may lie several to tens of meV per formula unit under the one that is given. The search for the tetragonal phase leans against forms in which Hf and Zr lose their eighth bond, and of two searches for a sevenfold phase, one that keeps it whole is preferred to one that half collapses. Two cells' levels are lined up by the mean electrostatic potential at their O atoms. There is no vibrational, surface or interface energy.", "known_errors": ["The checks against measurements give mean differences, for r²SCAN+rVV10 unless another method is named. Our marks were set beforehand. A value's is in brackets, and changes between compositions or stresses have to be within 50% of their size, with 80% going the right way.", "The polar phase's lattice constants, against measured ones of HfO2 with Ce, Y or Zr and of ZrO2: 0.6% off on 16 values (mark 1%). This met our marks.", "The HSE06 gap, against a film of Hf0.5Zr0.5O2: 6% too high on 1 value (mark 10%). This met our marks.", "The tetragonal phase's energy over the monoclinic's at 0 K, against the heats of that change in hot HfO2 and ZrO2: 28% too high on 2 values (mark 30%); the change is 98% off. This missed our marks.", "Whether the dopants with which one lab found a high remanent polarisation (Y, La, Sr, Ba, Nd, Sm and Er) favour polar over monoclinic HfO2, at 6.25%, more than those with a low one (Al, Ga, In, Mg, Co and Ni): 42 of 42 pairs go the right way. This met our marks. The order within either group wasn't tested.", "Which way HfO2's phases move with more Y, Sr, Ba, Mg or Ce, against experiment: 5 of 6 go the right way. This met our marks. The wrong one is Mg's.", "Other dopants weren't checked, nor the effects of vacancies or strain.", "VASP's r²SCAN+rVV10 differs by 6% on 23 energies (of 36 meV per formula unit on average).", "In undoped crystals, on 33 energies (of 47 meV per formula unit on average), the differences from the RPA are 6% for r²SCAN+rVV10, 33% for r²SCAN, 13% for PBEsol, 35% for LDA and 50% for HSE06.", "A doped cell's stress-free phases are searched twice, the second time harder. So a lower form may remain.", "Another quasi-random arrangement of the dopants changed 84 energies between phases by 24% on average, and 28 meV per formula unit at most."], "doubts": ["Some of these results are doubtful; see the notes after them."], "energy_over_the_polar_phase_meV_per_formula_unit": {"monoclinic (P2₁/c)": {"r²SCAN+rVV10": -29.4, "r²SCAN": -42.5, "PBEsol": -43.0, "LDA": -31.2, "HSE06": -54.2, "methods_agree_on_the_sign": "yes"}, "antipolar orthorhombic (Pbca)": {"r²SCAN+rVV10": -18.6, "r²SCAN": -15.1, "PBEsol": -15.0, "LDA": -20.7, "HSE06": -13.3, "methods_agree_on_the_sign": "yes"}, "tetragonal (P4₂/nmc)": {"r²SCAN+rVV10": -53.7, "r²SCAN": -43.6, "PBEsol": -49.0, "LDA": -73.5, "HSE06": -42.5, "methods_agree_on_the_sign": "yes"}}, "lowest_of_these": {"r²SCAN+rVV10": "tetragonal", "r²SCAN": "tetragonal or monoclinic (within 2 meV)", "PBEsol": "tetragonal", "LDA": "tetragonal", "HSE06": "monoclinic"}, "r²SCAN+rVV10_over_the_polar_phase_in_two_other_quasi_random_arrangements_searched_once_meV_per_formula_unit": [{"monoclinic": -12.2, "antipolar": -17.4, "tetragonal": -48.9}, {"monoclinic": -12.7, "antipolar": 0.8, "tetragonal": -36.4}], "changes": {"from": "ZrO2, stress-free", "the monoclinic (P2₁/c) phase's energy over the polar phase's, in meV per formula unit": {"r²SCAN+rVV10": 4.8, "r²SCAN": 7.9, "PBEsol": 9.7, "LDA": 8.3, "HSE06": 8.5, "methods_agree_on_the_sign": "yes"}, "the antipolar orthorhombic (Pbca) phase's energy over the polar phase's, in meV per formula unit": {"r²SCAN+rVV10": -4.8, "r²SCAN": -5.1, "PBEsol": -3.8, "LDA": -7.5, "HSE06": -5.9, "methods_agree_on_the_sign": "yes"}, "the tetragonal (P4₂/nmc) phase's energy over the polar phase's, in meV per formula unit": {"r²SCAN+rVV10": -80.5, "r²SCAN": -74.0, "PBEsol": -75.0, "LDA": -83.6, "HSE06": -74.2, "methods_agree_on_the_sign": "yes"}, "the polar phase's gap, in eV": {"r²SCAN+rVV10": -0.53, "r²SCAN": -0.47, "PBEsol": -0.41, "LDA": -0.46, "HSE06": -0.56, "methods_agree_on_the_sign": "yes"}, "the polar phase's last filled and first empty levels, in eV": {"HSE06": [0.01, -0.55]}}, "phases": {"polar orthorhombic (Pca2₁)": {"search": "PET-MAD relaxed 283 starts, of which 222 kept this phase, and r²SCAN+rVV10 refined 18.", "r²SCAN+rVV10": {"a_b_c_A": [5.283, 5.101, 5.153], "volume_per_cation_site_A3": 34.72, "by_element": {"Y": {"coordination": 6.8, "bond_A": 2.296, "bader_charge_e": 2.26}, "Zr": {"coordination": 6.5, "bond_A": 2.137, "bader_charge_e": 2.68}, "O": {"coordination": 3.3, "bond_A": 2.149, "bader_charge_e": -1.35}}, "mean_anion_shifts_from_fluorite_A": {"tetragonal_along_a": 0.313, "polar_along_c": 0.242, "antipolar_along_c": 0.235}, "rms_shift_from_the_pure_phase_A": 0.16}, "r²SCAN": {"a_b_c_A": [5.298, 5.112, 5.166]}, "PBEsol": {"a_b_c_A": [5.268, 5.09, 5.139]}, "LDA": {"a_b_c_A": [5.22, 5.056, 5.101]}, "gap_eV": {"r²SCAN+rVV10": 3.87, "r²SCAN": 3.93, "PBEsol": 3.46, "LDA": 3.44, "HSE06": 4.96}, "lowest_sites_found": [{"what": "anion vacancy", "bonded_sites": ["Zr", "Zr", "Zr"], "nearest_dopant_A": 3.5, "nearest_vacancy_A": 7.0}, {"what": "anion vacancy", "bonded_sites": ["Zr", "Zr", "Zr"], "nearest_dopant_A": 4.4, "nearest_vacancy_A": 7.0}]}, "monoclinic (P2₁/c)": {"search": "PET-MAD relaxed 171 starts, of which 170 kept this phase, and r²SCAN+rVV10 refined 18.", "r²SCAN+rVV10": {"a_b_c_A": [5.329, 5.178, 5.237], "angles_deg": [90.0, 90.0, 98.9], "volume_per_cation_site_A3": 35.7, "by_element": {"Y": {"coordination": 6.6, "bond_A": 2.277, "bader_charge_e": 2.24}, "Zr": {"coordination": 6.5, "bond_A": 2.136, "bader_charge_e": 2.67}, "O": {"coordination": 3.4, "bond_A": 2.148, "bader_charge_e": -1.35}}}, "r²SCAN": {"a_b_c_A": [5.355, 5.198, 5.24], "angles_deg": [90.0, 90.0, 99.1]}, "PBEsol": {"a_b_c_A": [5.324, 5.175, 5.222], "angles_deg": [90.0, 90.0, 99.3]}, "LDA": {"a_b_c_A": [5.274, 5.134, 5.187], "angles_deg": [90.0, 90.0, 99.2]}, "gap_eV": {"r²SCAN+rVV10": 3.96, "r²SCAN": 4.0, "PBEsol": 3.51, "LDA": 3.48, "HSE06": 5.06}, "last_filled_and_first_empty_levels'_shifts_from_the_polar_phase_eV": {"HSE06": [-0.05, 0.04]}, "lowest_sites_found": [{"what": "anion vacancy", "bonded_sites": ["Y", "Zr", "Zr"], "nearest_dopant_A": 2.1, "nearest_vacancy_A": 5.5}, {"what": "anion vacancy", "bonded_sites": ["Zr", "Zr", "Zr"], "nearest_dopant_A": 3.6, "nearest_vacancy_A": 5.5}]}, "antipolar orthorhombic (Pbca)": {"search": "PET-MAD relaxed 171 starts, of which 171 kept this phase, and r²SCAN+rVV10 refined 18.", "r²SCAN+rVV10": {"a_b_c_A": [5.272, 5.082, 5.144], "volume_per_cation_site_A3": 34.46, "by_element": {"Y": {"coordination": 6.7, "bond_A": 2.288, "bader_charge_e": 2.25}, "Zr": {"coordination": 6.6, "bond_A": 2.142, "bader_charge_e": 2.68}, "O": {"coordination": 3.4, "bond_A": 2.153, "bader_charge_e": -1.36}}}, "r²SCAN": {"a_b_c_A": [5.283, 5.095, 5.157]}, "PBEsol": {"a_b_c_A": [5.258, 5.072, 5.131]}, "LDA": {"a_b_c_A": [5.188, 5.05, 5.092]}, "gap_eV": {"r²SCAN+rVV10": 4.12, "r²SCAN": 4.15, "PBEsol": 3.65, "LDA": 3.69, "HSE06": 5.22}, "last_filled_and_first_empty_levels'_shifts_from_the_polar_phase_eV": {"HSE06": [-0.07, 0.19]}, "lowest_sites_found": [{"what": "anion vacancy", "bonded_sites": ["Y", "Zr", "Zr"], "nearest_dopant_A": 2.0, "nearest_vacancy_A": 5.3}, {"what": "anion vacancy", "bonded_sites": ["Zr", "Zr", "Zr"], "nearest_dopant_A": 3.6, "nearest_vacancy_A": 5.3}]}, "tetragonal (P4₂/nmc)": {"search": "PET-MAD relaxed 171 starts, of which 171 kept this phase, and r²SCAN+rVV10 refined 18.", "r²SCAN+rVV10": {"a_b_c_A": [5.126, 5.124, 5.156], "volume_per_cation_site_A3": 33.86, "by_element": {"Y": {"coordination": 7.8, "bond_A": 2.331, "bader_charge_e": 2.27}, "Zr": {"coordination": 6.8, "bond_A": 2.156, "bader_charge_e": 2.69}, "O": {"coordination": 3.5, "bond_A": 2.174, "bader_charge_e": -1.36}}, "rms_shift_from_the_pure_phase_A": 0.21, "share_of_Hf_and_Zr_with_eight_bonds_of_those_that_vacancies_allow": 0.9}, "r²SCAN": {"a_b_c_A": [5.139, 5.139, 5.173]}, "PBEsol": {"a_b_c_A": [5.112, 5.11, 5.138]}, "LDA": {"a_b_c_A": [5.07, 5.066, 5.087]}, "gap_eV": {"r²SCAN+rVV10": 4.44, "r²SCAN": 4.43, "PBEsol": 3.91, "LDA": 3.9, "HSE06": 5.58}, "last_filled_and_first_empty_levels'_shifts_from_the_polar_phase_eV": {"HSE06": [-0.06, 0.56]}, "lowest_sites_found": [{"what": "anion vacancy", "bonded_sites": ["Zr", "Zr", "Zr", "Zr"], "nearest_dopant_A": 4.2, "nearest_vacancy_A": 6.3}, {"what": "anion vacancy", "bonded_sites": ["Zr", "Zr", "Zr", "Zr"], "nearest_dopant_A": 4.2, "nearest_vacancy_A": 6.3}]}, "non-polar orthorhombic (Pbcn)": {"search": "PET-MAD relaxed 387 starts, of which 0 kept this phase, and r²SCAN+rVV10 refined 2.", "not_found": "In r²SCAN+rVV10 it relaxed to a structure nearer to the tetragonal phase. It ended 0.14 Å rms from the pure tetragonal phase, with 0 atoms over 0.7 Å from its sites, and 9% of the way to the antipolar phase. That end lies at -23.8 meV per formula unit from the polar phase."}}, "r²SCAN+rVV10_structure_of_the_polar_phase": {"cell_A": [[10.565, 0.0, 0.0], [0.0, 10.203, 0.0], [0.0, 0.0, 10.306]], "fractional_positions": {"Y": "0.0094 0.0059 0.0068; 0.2376 0.5097 0.2583; 0.5062 0.5115 0.5042; 0.4879 0.7453 0.7528", "Zr": "0.0191 0.0047 0.5001; 0.0043 0.2345 0.2564; 0.9873 0.2396 0.7527; 0.0147 0.5047 0.9991; 0.0103 0.5051 0.5042; 0.9842 0.7399 0.2507; 0.9830 0.7390 0.7523; 0.2391 0.0030 0.2498; 0.2341 0.0081 0.7509; 0.2658 0.2381 0.9985; 0.2700 0.2404 0.5013; 0.2339 0.5062 0.7529; 0.2617 0.7372 0.9993; 0.2455 0.7406 0.5178; 0.5139 0.0045 0.9971; 0.5290 0.0322 0.5058; 0.4829 0.2414 0.2417; 0.4847 0.2472 0.7524; 0.5181 0.5051 0.9949; 0.4866 0.7393 0.2313; 0.7346 0.0109 0.2481; 0.7362 0.0063 0.7441; 0.7561 0.2337 0.9837; 0.7727 0.2472 0.4932; 0.7254 0.5265 0.2602; 0.7357 0.5075 0.7451; 0.7665 0.7381 0.9926; 0.7636 0.7466 0.5019", "O": "0.1419 0.1419 0.1304; 0.1259 0.1412 0.3799; 0.1374 0.1390 0.6259; 0.1181 0.1453 0.8733; 0.0537 0.4030 0.1742; 0.1751 0.4037 0.4419; 0.0656 0.4049 0.6819; 0.1796 0.4046 0.9311; 0.1257 0.6485 0.1251; 0.1045 0.6424 0.3844; 0.1251 0.6363 0.6319; 0.1150 0.6384 0.8759; 0.0694 0.9090 0.1948; 0.1914 0.9079 0.4269; 0.0744 0.8970 0.6671; 0.1819 0.8978 0.9163; 0.3868 0.1014 0.1234; 0.3787 0.0917 0.3754; 0.3909 0.1175 0.6249; 0.3661 0.1027 0.8740; 0.3273 0.3371 0.1666; 0.4202 0.3404 0.4075; 0.3194 0.3434 0.6752; 0.4325 0.3382 0.9265; 0.3911 0.6019 0.1254; 0.3693 0.6627 0.3822; 0.3645 0.6083 0.6309; 0.3632 0.6000 0.8822; 0.3192 0.8393 0.1788; 0.3277 0.8612 0.6553; 0.4285 0.8389 0.9423; 0.6355 0.1372 0.1180; 0.6259 0.1519 0.3704; 0.6397 0.1529 0.6202; 0.6140 0.1380 0.8688; 0.5965 0.3955 0.1671; 0.6846 0.4079 0.4195; 0.5697 0.4088 0.6862; 0.6817 0.4011 0.9206; 0.6308 0.6452 0.1216; 0.6172 0.6524 0.3656; 0.6406 0.6435 0.6222; 0.6225 0.6334 0.8782; 0.5694 0.9095 0.1757; 0.6653 0.9060 0.4172; 0.5777 0.9182 0.6612; 0.6769 0.9006 0.9154; 0.8751 0.1493 0.1326; 0.8729 0.1033 0.3756; 0.8897 0.1070 0.6240; 0.8592 0.1072 0.8710; 0.9270 0.3482 0.4073; 0.8232 0.3450 0.6664; 0.9256 0.3396 0.9296; 0.8750 0.5990 0.1287; 0.8613 0.6126 0.3796; 0.8833 0.6090 0.6261; 0.8667 0.5992 0.8749; 0.8238 0.8529 0.1651; 0.9279 0.8454 0.4256; 0.8220 0.8447 0.6720; 0.9252 0.8322 0.9192"}}, "notes_on_the_results": {"doubts": ["Of two searches for the stress-free polar phase, before any neutral vacancy was added, the less distorted cell was kept, which lay 15% of the way to another phase or variant. The other, at 28%, was 20 meV per formula unit lower in r²SCAN+rVV10."]}, "run_times": ["one phase's search with PET-MAD, and its r²SCAN+rVV10 relaxations in our DFT code, 15 runs (94 atoms): 1,063 to 2,787 s each on 4 vCPUs (AMD EPYC).", "one phase's search with PET-MAD, and its r²SCAN+rVV10 relaxations in our DFT code, 5 runs (94 atoms): 1,841 to 5,815 s each on 8 vCPUs (AMD EPYC).", "tighter r²SCAN+rVV10 relaxations of the phases in our DFT code, 12 runs (94 atoms): 55 to 154 s each on 8 vCPUs (Intel Xeon).", "r²SCAN+rVV10 single points in our DFT code, with a search for lower electronic states and Bader charges (94 atoms): 560 s on 16 vCPUs (AMD EPYC).", "the phases, bands and saddle relaxed again in r²SCAN, in our DFT code, with steps from PET-MAD (94 atoms): 173 s on 8 vCPUs (AMD EPYC).", "tighter r²SCAN relaxations of the phases in our DFT code (94 atoms): 441 s on 8 vCPUs (Intel Xeon).", "r²SCAN single points in our DFT code, with a search for lower electronic states (94 atoms): 166 s on 16 vCPUs (AMD EPYC).", "the phases, bands and saddle relaxed again in PBEsol, in our DFT code, with steps from PET-MAD (94 atoms): 211 s on 8 vCPUs (AMD EPYC).", "tighter PBEsol relaxations of the phases in our DFT code (94 atoms): 154 s on 8 vCPUs (Intel Xeon).", "PBEsol single points in our DFT code, with a search for lower electronic states (94 atoms): 37 s on 16 vCPUs (AMD EPYC).", "the phases, bands and saddle relaxed again in LDA, in our DFT code, with steps from PET-MAD (94 atoms): 262 s on 8 vCPUs (AMD EPYC).", "tighter LDA relaxations of the phases in our DFT code (94 atoms): 145 s on 8 vCPUs (Intel Xeon).", "LDA single points in our DFT code, with a search for lower electronic states (94 atoms): 39 s on 16 vCPUs (AMD EPYC).", "HSE06 single points in our DFT code, with a search for lower electronic states (94 atoms): 33 s on one H200.", "r²SCAN+rVV10 single points in our DFT code, with a search for lower electronic states, 2 runs (94 atoms): 115 to 126 s each on 8 vCPUs (AMD EPYC)."]}